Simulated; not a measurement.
{"material": "amorphous SiO₂/largely crystalline HfO₂ with an oxide layer of Ag", "family": "dipole layers between amorphous silica and largely crystalline hafnia", "design": {"dopant": "Ag", "codopant": null, "share": 50}, "added_cations_1e14_per_cm2": {"Ag": 7.26}, "method": "Learned potentials made this structure. NEP89 quenched the two films, and PET-MAD relaxed them, and then, with every mass set to 25 u, melted the middle of the stack at 5000 K, held it at 3200 K for 4.5 ps, cooled it to 1400 K in 9 ps and then to 100 K, and relaxed it. r²SCAN at 500 eV (PAW, Γ point, dipole correction) then relaxed it for up to 12 steps, towards 0.12 eV/Å. Atoms tagged 0 stayed where the potentials put them, and those tagged 2 moved as one body. The undoped stacks' and crystalline oxides' values were calculated beforehand in the DFT code, with the same PAW files. A threshold shift is the vacuum step of a blank, which is the same stack with a layer of HfO₂, less this stack's.", "check_against_measurements": "This method missed its check: for six elements, differences between mean shifts were 0.32 V off, where 0.25 was allowed and predicting no change gives 0.44. That supports a large change's direction, and not its size. The other quantities are unchecked. No measured shift was compared for Ag.", "limits": "There is no silicon channel, gate metal or fixed charge, and the layer was put at the interface by hand. The potentials have no explicit long-range electrostatics. PET-MAD's energies favour large dipoles more than r²SCAN's do, so it probably exaggerates differences between layers. The slab's free faces can set its gap. The melt's height is fixed by an assumed volume for each oxide, which the added thickness mostly repeats.", "note": "This is one small glass. Its step scatters from glass to glass by 0.6 to 1.2 V, depending on the layer, so only the mean of many is a prediction. A state's shares are as the DFT code divides it among the atoms, and another division would give other shares.", "zero_of_the_shifts": "The blank only adds HfO₂ to HfO₂, which should shift nothing, yet its vacuum step lies 0.26 ± 0.05 V from that of the stack with no layer, for an unknown cause. So the zero of these shifts is unsure by about that much, and those from the blank were mostly more negative than the measured ones.", "threshold_shift_of_all_cells_V": {"mean": -0.943, "standard_error": 0.082, "cells": 121, "mean_from_the_stack_with_no_layer": -0.669}, "r2SCAN": {"vacuum_step_hafnia_less_silica_eV": -1.303, "slab_gap_eV": 2.214, "highest_filled_state_shares": {"Si": 0.02, "O": 0.38, "Hf": 0.01, "Ag": 0.59}, "lowest_empty_state_shares": {"Si": 0.05, "O": 0.44, "Hf": 0.05, "Ag": 0.46}, "threshold_shift_V": 0.062, "largest_force_left_eV_per_angstrom": 0.094, "dopants": {"Ag": {"effective_coordination_number": 2.79, "oxygen_bond_angstrom": 2.253, "share_of_its_oxygens_on_Si": 0.87, "share_of_its_oxygens_on_Hf": 0.27}}, "Si_O_Si_bridges": 43, "oxygens_on_one_Si": 10, "O_O_bonds": 0}, "structure_from_the_learned_potentials": {"cell_angstrom": [10.5, 10.5, 28.0], "elements": "Si Si O O O O Si Si O Si Si Si O O Si O O O O O Si Si Si O Si Si O O Si Si O Si O O O O O Si Si O O O O O O O O O O O Si O Si O O O Si O O O Si O O O O O O O O Si Si O O O O O Hf Hf Hf O O O Hf O O O O O Hf O Hf O Hf O O O O Hf O O Hf O Hf Hf Hf O O Hf Hf O Hf O O O O O Hf O O O O O Hf Hf Hf O Hf O Hf O O O O O O Hf O O O O O Hf O Hf Ag Ag Ag Ag O Ag O Ag Ag Ag O O", "tags": "111011101000100000101010100111110001000011100110010010100101111001100101112111111212122221212121122212221112112222121112212121122211112222221121111111111111", "positions_angstrom": [[1.614, 1.621, 11.25], [8.09, 1.106, 9.02], [1.938, 5.693, 9.427], [2.651, 1.291, 7.045], [0.853, 7.838, 12.246], [0.281, 1.052, 11.954], [2.452, 7.921, 12.378], [8.625, 1.405, 5.935], [7.026, 4.498, 11.302], [2.862, 2.906, 6.975], [1.826, 6.92, 8.328], [10.411, 3.842, 5.886], [2.938, 6.355, 12.369], [6.499, 3.457, 7.209], [7.624, 4.631, 7.253], [4.256, 3.054, 6.054], [7.015, 5.874, 6.429], [8.949, 10.359, 5.513], [3.076, 8.586, 13.701], [7.37, 8.236, 5.387], [9.278, 0.479, 11.632], [3.783, 0.12, 7.082], [2.605, 4.219, 9.806], [3.461, 9.398, 6.051], [7.675, 8.417, 11.603], [7.291, 8.768, 8.593], [8.755, 1.414, 7.579], [2.535, 4.335, 16.584], [1.077, 4.262, 15.73], [8.062, 3.987, 10.137], [1.202, 3.743, 14.188], [4.006, 5.161, 12.336], [2.096, 7.242, 5.182], [6.136, 8.044, 7.703], [7.091, 1.838, 5.449], [3.714, 4.04, 13.478], [9.135, 4.276, 6.798], [0.604, 6.722, 5.669], [6.324, 7.329, 6.24], [3.176, 3.6, 8.434], [2.556, 1.896, 12.57], [6.286, 8.996, 12.093], [7.542, 2.482, 9.678], [7.843, 4.937, 8.816], [9.776, 2.42, 5.304], [7.546, 8.026, 9.986], [1.606, 8.414, 8.995], [1.421, 3.504, 6.469], [3.222, 7.095, 7.505], [9.529, 4.114, 10.757], [3.409, 7.758, 6.027], [8.639, 8.682, 7.634], [7.056, 5.531, 12.547], [4.869, 7.239, 5.518], [3.137, 8.679, 11.002], [10.0, 7.893, 5.404], [8.78, 8.806, 5.986], [2.092, 0.442, 10.236], [7.026, 10.352, 8.841], [7.926, 6.908, 12.209], [2.611, 2.906, 13.844], [5.436, 5.878, 12.624], [1.642, 3.062, 10.462], [5.224, 0.85, 6.858], [3.758, 9.966, 8.543], [0.625, 5.784, 15.891], [3.832, 4.499, 10.848], [0.204, 5.249, 5.049], [0.657, 6.54, 7.287], [2.631, 9.519, 9.672], [5.748, 2.313, 6.337], [9.242, 0.583, 10.01], [3.688, 2.535, 18.657], [6.181, 2.394, 19.311], [7.912, 2.404, 22.946], [8.913, 9.407, 18.938], [7.451, 5.879, 17.716], [4.846, 4.17, 18.866], [4.806, 7.665, 18.79], [3.428, 0.482, 17.254], [3.659, 9.39, 19.197], [2.662, 5.909, 22.939], [9.961, 7.665, 18.798], [10.354, 2.407, 22.889], [0.924, 0.528, 17.298], [7.914, 5.903, 22.941], [2.656, 9.408, 22.943], [10.308, 7.66, 20.932], [9.059, 7.656, 22.518], [0.868, 7.889, 17.359], [6.472, 9.404, 21.418], [0.987, 2.445, 19.158], [9.06, 0.653, 22.521], [0.965, 5.789, 19.033], [7.585, 4.151, 21.129], [6.14, 7.545, 17.353], [8.618, 0.751, 17.244], [3.806, 0.655, 22.519], [5.058, 0.654, 20.934], [7.587, 0.652, 21.133], [2.198, 2.16, 17.317], [5.059, 7.653, 20.932], [3.806, 7.657, 22.516], [3.808, 4.156, 22.52], [10.02, 0.651, 18.779], [6.171, 9.416, 19.185], [0.368, 3.241, 16.773], [1.222, 5.909, 21.413], [7.414, 9.43, 17.414], [6.194, 5.891, 19.327], [6.472, 5.903, 21.418], [7.586, 7.655, 21.131], [5.058, 4.154, 20.936], [10.31, 0.655, 20.933], [0.913, 9.452, 19.351], [10.355, 5.908, 22.886], [2.122, 6.246, 17.418], [7.216, 9.149, 15.449], [3.384, 7.816, 17.201], [2.336, 7.659, 21.124], [2.337, 0.658, 21.127], [6.151, 0.737, 17.307], [6.471, 2.401, 21.419], [7.437, 2.398, 17.699], [1.22, 9.408, 21.413], [8.546, 4.148, 17.308], [4.821, 0.629, 18.788], [10.35, 9.408, 22.888], [1.223, 2.407, 21.415], [2.661, 2.408, 22.944], [2.801, 2.048, 15.208], [7.674, 5.07, 13.955], [8.618, 7.536, 17.255], [8.928, 5.852, 19.13], [5.097, 9.404, 22.886], [9.059, 4.152, 22.516], [5.103, 2.404, 22.892], [5.105, 5.908, 22.892], [7.908, 9.404, 22.951], [2.337, 4.157, 21.129], [6.077, 4.143, 17.328], [10.034, 4.06, 18.753], [10.309, 4.153, 20.93], [2.201, 9.431, 17.791], [5.316, 8.761, 14.173], [10.43, 5.966, 11.431], [7.72, 7.066, 14.877], [5.122, 7.614, 10.599], [8.299, 1.369, 12.532], [2.942, 10.459, 14.568], [3.691, 5.82, 18.725], [7.646, 0.176, 14.113], [9.19, 3.439, 13.06], [0.128, 7.029, 14.135], [8.965, 9.372, 11.897], [8.888, 2.405, 19.148]]}, "structure_after_r2SCAN": {"cell_angstrom": [10.5, 10.5, 28.0], "elements": "Si Si O O O O Si Si O Si Si Si O O Si O O O O O Si Si Si O Si Si O O Si Si O Si O O O O O Si Si O O O O O O O O O O O Si O Si O O O Si O O O Si O O O O O O O O Si Si O O O O O Hf Hf Hf O O O Hf O O O O O Hf O Hf O Hf O O O O Hf O O Hf O Hf Hf Hf O O Hf Hf O Hf O O O O O Hf O O O O O Hf Hf Hf O Hf O Hf O O O O O O Hf O O O O O Hf O Hf Ag Ag Ag Ag O Ag O Ag Ag Ag O O", "tags": "111011101000100000101010100111110001000011100110010010100101111001100101112111111212122221212121122212221112112222121112212121122211112222221121111111111111", "positions_angstrom": [[1.584, 1.605, 11.175], [8.094, 1.094, 9.015], [1.932, 5.69, 9.417], [2.651, 1.291, 7.045], [0.813, 7.783, 12.128], [0.283, 1.031, 11.945], [2.407, 7.867, 12.292], [8.625, 1.405, 5.935], [7.007, 4.461, 11.255], [2.862, 2.906, 6.975], [1.826, 6.92, 8.328], [10.411, 3.842, 5.886], [2.917, 6.313, 12.302], [6.499, 3.457, 7.209], [7.624, 4.631, 7.253], [4.256, 3.054, 6.054], [7.015, 5.874, 6.429], [8.949, 10.359, 5.513], [2.986, 8.503, 13.644], [7.37, 8.236, 5.387], [9.272, 0.465, 11.618], [3.783, 0.12, 7.082], [2.576, 4.208, 9.79], [3.461, 9.398, 6.051], [7.664, 8.394, 11.584], [7.291, 8.768, 8.593], [8.755, 1.414, 7.579], [2.442, 4.202, 16.368], [0.987, 4.123, 15.52], [8.046, 3.95, 10.106], [1.188, 3.635, 13.975], [3.998, 5.136, 12.283], [2.096, 7.242, 5.182], [6.136, 8.044, 7.703], [7.091, 1.838, 5.449], [3.728, 4.013, 13.428], [9.135, 4.276, 6.798], [0.604, 6.722, 5.669], [6.324, 7.329, 6.24], [3.176, 3.6, 8.434], [2.624, 1.859, 12.416], [6.266, 8.955, 12.058], [7.515, 2.46, 9.647], [7.843, 4.937, 8.816], [9.776, 2.42, 5.304], [7.568, 8.018, 9.968], [1.585, 8.416, 8.964], [1.421, 3.504, 6.469], [3.222, 7.095, 7.505], [9.523, 4.041, 10.697], [3.409, 7.758, 6.027], [8.639, 8.682, 7.634], [7.034, 5.496, 12.488], [4.869, 7.239, 5.518], [3.116, 8.664, 10.965], [10.0, 7.893, 5.404], [8.78, 8.806, 5.986], [2.026, 0.425, 10.157], [7.026, 10.352, 8.841], [7.913, 6.865, 12.154], [2.633, 2.846, 13.699], [5.422, 5.866, 12.553], [1.584, 3.06, 10.41], [5.224, 0.85, 6.858], [3.758, 9.966, 8.543], [0.505, 5.635, 15.699], [3.814, 4.458, 10.814], [0.204, 5.249, 5.049], [0.657, 6.54, 7.287], [2.609, 9.512, 9.642], [5.748, 2.313, 6.337], [9.252, 0.568, 9.994], [3.609, 2.395, 18.432], [6.105, 2.247, 19.06], [7.82, 2.242, 22.695], [8.839, 9.256, 18.706], [7.377, 5.722, 17.465], [4.771, 4.023, 18.616], [4.726, 7.509, 18.535], [3.35, 0.346, 17.035], [3.58, 9.237, 18.953], [2.57, 5.747, 22.689], [9.885, 7.513, 18.549], [10.262, 2.245, 22.638], [0.85, 0.382, 17.058], [7.822, 5.741, 22.69], [2.564, 9.246, 22.693], [10.216, 7.498, 20.682], [8.967, 7.494, 22.268], [0.792, 7.741, 17.118], [6.38, 9.242, 21.168], [0.902, 2.289, 18.926], [8.968, 0.491, 22.27], [0.879, 5.641, 18.804], [7.493, 3.989, 20.879], [6.062, 7.387, 17.111], [8.547, 0.601, 17.016], [3.714, 0.493, 22.268], [4.966, 0.492, 20.684], [7.495, 0.49, 20.882], [2.127, 2.014, 17.102], [4.966, 7.491, 20.681], [3.714, 7.495, 22.265], [3.716, 3.994, 22.27], [9.946, 0.5, 18.528], [6.087, 9.261, 18.947], [0.285, 3.074, 16.536], [1.13, 5.747, 21.162], [7.341, 9.299, 17.204], [6.113, 5.729, 19.076], [6.38, 5.741, 21.167], [7.494, 7.493, 20.88], [4.966, 3.992, 20.685], [10.217, 0.493, 20.682], [0.836, 9.295, 19.101], [10.263, 5.746, 22.635], [2.042, 6.1, 17.198], [7.137, 9.059, 15.249], [3.309, 7.66, 16.963], [2.244, 7.497, 20.874], [2.245, 0.496, 20.877], [6.07, 0.59, 17.074], [6.379, 2.239, 21.168], [7.364, 2.252, 17.441], [1.128, 9.247, 21.163], [8.477, 3.996, 17.057], [4.742, 0.486, 18.545], [10.258, 9.247, 22.638], [1.131, 2.245, 21.165], [2.569, 2.246, 22.694], [2.811, 1.962, 15.042], [7.631, 4.983, 13.884], [8.542, 7.398, 17.029], [8.843, 5.695, 18.88], [5.005, 9.242, 22.636], [8.967, 3.99, 22.266], [5.011, 2.242, 22.642], [5.013, 5.746, 22.641], [7.815, 9.242, 22.701], [2.245, 3.995, 20.879], [5.999, 3.993, 17.082], [9.947, 3.906, 18.507], [10.217, 3.991, 20.68], [2.133, 9.28, 17.545], [5.206, 8.678, 14.149], [10.389, 5.894, 11.356], [7.717, 6.993, 14.745], [5.113, 7.586, 10.561], [8.274, 1.388, 12.454], [2.931, 10.408, 14.387], [3.606, 5.667, 18.49], [7.469, 0.19, 13.979], [9.192, 3.429, 13.032], [0.095, 6.97, 14.014], [8.947, 9.361, 11.895], [8.805, 2.26, 18.895]]}, "run_times": ["melt and quench of 2 cells with the learned potential PET-MAD, 64 runs (156 atoms): 2,082 to 5,046 s each on 4 vCPUs (AMD EPYC, Intel Xeon).", "r²SCAN relaxation, 124 runs (156 atoms): 103 to 966 s each on 16 vCPUs (AMD EPYC, Intel Xeon).", "HSE06 single point, 4 runs (156 atoms): 426 to 676 s each on 16 vCPUs (AMD EPYC, Intel Xeon)."]}